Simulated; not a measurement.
{"formula": "Cu5Zn", "space_group": "C2/m", "property": "relaxed structure and formation energy", "method": {"name": "r²SCAN", "program": "dft", "known_error": "On alloys and other crystals with few anions or none in our tests, it missed measured formation enthalpies by 0.05 eV per atom and volumes by 1.5% on average. Its competing phases and elements may have used one too. Put on one zero, their energies agreed within 0.13 meV per atom in nine of ten, but about one magnetic run in fifty ended in another state."}, "notes": ["A learned potential took the relaxation's first steps, and DFT finished it. No distortion of lower symmetry was looked for, except any that an order of spins or orbitals brings, so the crystal may be unstable against one.", "The hull is built from a list of measured and predicted phases of these elements, in the same method. Most of those were relaxed by a learned potential and then loosely by DFT, which in a few left the potential's cell as it was.", "In our tests the cohesive energies of 22 transition metals missed by 0.4 eV per atom on average, and a compound carries its elements' errors in proportion.", "The states at the Fermi level are averaged over about 0.1 eV.", "A label such as Cu1 counts that element's sites, in the structure's order.", "The formation energy is relative to fcc Cu and hcp Zn.", "Our list of phases has no other structure of this formula, so none was compared."], "values": {"formation_energy_eV_per_atom": -0.049, "energy_above_hull_meV_per_atom": 1, "cohesive_energy_eV_per_atom": 3.54, "band_gap_eV": 0.0, "states_at_fermi_level_per_eV_per_atom": 0.28, "unenhanced_sommerfeld_coefficient_mJ_per_K2_per_mol_of_atoms": 0.67, "density_g_per_cm3": 9.02, "volume_Å3_per_atom": 11.75, "magnetic_order": "none", "dimensions_of_bonding": 3, "is_polar": false, "nearest_neighbours_Å": {"Cu–Cu": 2.53, "Cu–Zn": 2.55}, "neighbours": {"Cu1": "10 Cu (6 at 2.54 and 4 at 2.55 Å) and 2 Zn at 2.55 Å [cuboctahedron]", "Cu2": "10 Cu at 2.53 to 2.57 Å and 2 Zn at 2.56 Å [cuboctahedron]", "Cu3": "9 Cu at 2.53 to 2.57 Å and 3 Zn (1 at 2.55 and 2 at 2.56 Å) [cuboctahedron]", "Zn": "12 Cu (4 at 2.55 and 8 at 2.56 Å) [cuboctahedron]"}, "shortest_distances_of_other_pairs_Å": {"Zn–Zn": 3.61}, "lowest_mixture_of_other_formulas": [{"formula": "Cu3Zn", "space_group": "Pm-3m", "share_of_atoms": 0.667, "formation_energy_eV_per_atom": -0.076, "structure_is_by_analogy": true}, {"formula": "Cu", "share_of_atoms": 0.333}], "energy_above_that_mixture_meV_per_atom": 1}, "structure": {"cell": {"a": 8.071, "b": 3.611, "c": 5.104, "beta": 108.53}, "sites": [["Cu", "2a", 0, 0, 0], ["Cu", "4i", 0.3323, 0, 0.1641], ["Cu", "4i", 0.3334, 0, 0.6691], ["Zn", "2c", 0, 0, 0.5]], "relaxed_in": "r²SCAN", "before_relaxation": {"source": "a calculated one from the Alexandria database", "space_group": "C2/m", "cell": {"a": 8.183, "b": 3.613, "c": 5.239, "beta": 108.01}, "sites": [["Cu", "2a", 0, 0, 0], ["Cu", "4i", 0.3323, 0, 0.1636], ["Cu", "4i", 0.3333, 0, 0.6696], ["Zn", "2c", 0, 0, 0.5]]}}, "notes_on_the_results": {"notes": ["The relaxed crystal is itself among the listed phases, one from Alexandria.", "No lower state came from starting with parallel spins."]}, "run_times": {"relaxation_and_ground_state": ["The learned potential PET-MAD, first guess at the structure, which DFT may not use (6 atoms): 17 s on 4 vCPUs (Intel Xeon).", "r²SCAN single point, 5 runs (6 atoms): from 11 s (135 k-points, spin-polarised) to 22 s (1,200 k-points) on 4 vCPUs (AMD EPYC), summing to 81 s.", "r²SCAN relaxation, 2 runs (6 atoms): 13 s (1,200 k-points, 4 steps) and 20 s (540 k-points, 8 steps) on 16 vCPUs (AMD EPYC).", "r²SCAN single point with band energies (6 atoms, 600 k-points, bands at 860 k-points): 14 s on 16 vCPUs (AMD EPYC).", "Together these used 19 vCPU-minutes."]}}